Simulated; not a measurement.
{"title": "Selective deposition: Ru(tmm)(CO)₃ [tricarbonyl(trimethylenemethane)ruthenium] on a layer of the inhibitor AcOH [acetic acid] on bare W(110)", "layer": {"each_molecule_binds_by": "AcOH → C₂H₃O₂* + ½ H₂", "molecules_in_the_full_cell": 11, "molecules_per_nm2": 7.4, "note": "The layer is taken as given here, whether or not it would form and last at a process's temperature."}, "notation": "A star marks what is bound to the surface, and an inhibitor's group is written as its formula in square brackets.", "series": [{"series": "Selective deposition: Ru(tmm)(CO)₃ [tricarbonyl(trimethylenemethane)ruthenium] on a layer of AcOH [acetic acid] on each surface", "what_changes": "the surface"}, {"series": "Selective deposition: each precursor on a layer of AcOH [acetic acid] on bare W(110)", "what_changes": "the precursor"}, {"series": "Selective deposition: Ru(tmm)(CO)₃ [tricarbonyl(trimethylenemethane)ruthenium] on a layer of each inhibitor on bare W(110)", "what_changes": "the inhibitor"}], "method": {"slab": "The slab was cut from the bulk crystal, with 4 atomic layers. The lowest 2 are held at the bulk's places. Its pattern was then repeated in a wider cell. Learned potentials proposed the layer's packing. For this record DFT relaxed all but the 42 held atoms of the slab's 161 (W₈₄C₂₂H₃₃O₂₂), in a periodic cell of 12.94 by 12.94 Å at 118° (1.48 nm²) that is 30 Å high. Those atoms and that height are the full layer's.", "dft": "Plane-wave PAW DFT, with a cutoff of 540 eV (around which the plane waves fade out), a 2×2 mesh of k-points shifted from Γ by 0.5 and 0.5 of a step, Gaussian smearing of 0.2 eV and a dipole correction. Each gas is one molecule in a box, at the same cutoff. Structures were converged on r²SCAN+rVV10's own forces, to 0.05 eV/Å, or at worst 0.1, unless a doubt says otherwise, by our optimiser, in which a learned potential only chooses the next point. Each energy is then a single point with a search for lower electronic states, magnetic ones included. The values in optB88-vdW and rev-vdW-DF2 are such single points on r²SCAN+rVV10's structures, and not those methods' own minima or saddles.", "search": "The structures were proposed by the potential PET-MAD (PET-MAD-S 1.6, learned from r²SCAN without spin), with D3(BJ) added. For binding, the whole precursor was dropped on the layer from up to 32 starts, and the lowest were briefly annealed with the layer. A reaction's own start counts as bound too, unless the potential's way in to it has a hump that would hinder it. A lower start behind such a hump is noted, or listed as a reaction if it binds by over 1.8 eV. Each search's energies count from the lowest, in DFT, of a few forms of the layer alone, among them any lower one that it had itself made. These reactions were searched, unless a note says otherwise: the sort that is fastest on the clean face and up to two others, at the roomiest places that the layer leaves, and the likeliest of a few sorts of attack on the inhibitor. For each, the precursor was lowered into the layer from up to 32 starts, held with its bonds half made, and annealed. The lowest structures were climbed to saddles, or scanned along those bonds. Where the top was low, the precursor was also drawn back out by stages, to look for a higher point on its way in. DFT then converged the best path's top and its products, but didn't follow the path between them. A saddle has a negative curvature in DFT along the reacting bonds, and may have soft unstable motions besides. Where none was reached, the top is a structure that springs held, without the springs' energy, which can lie above or below the true saddle. Where the way in has a top too, the values are for the one whose free energy at 500 K is estimated to be higher, and each rate takes whichever is higher by its own method and temperature. A second learned potential also annealed some of the best structures, and its structure is used where DFT found that clearly lower. A lower pose or path, or another reaction altogether, may exist.", "warnings": "The optimiser's points go through the program's interface for dynamics, which can warn of a trajectory's energy whenever the search jumps to an unrelated structure. A real change of electronic state at a given structure shows against its single point, and is then listed as a doubt.", "states": "All of these are r²SCAN+rVV10's, unless a key names another method. An atom's number is its place in the cell, and a bonded neighbour is any atom within about 1.3 times the sum of the covalent radii, which at a saddle can be a mere contact. Energies count from the surface before the step, with any arriving gas far away. The dipole is the whole cell's, and is positive where its positive end is on top. The room above a site is the mean distance to the inhibitors' nearest heavy atom from points 1.5, 3 and 4.5 Å above it, each counted up to 6 Å. Positions are those of the precursor and the atoms that hold it, with the vacuum along +z.", "rates": "Rates are by transition-state theory, from each named method's energies on r²SCAN+rVV10's structures, with a value for each temperature. The spread is the range of the methods' logarithms. rev-vdW-DF2 and optB88-vdW are close kin, so their agreement shows little. Gases are ideal, with their translation, rigid rotation, symmetry number and spin. Estimated vibrations come from a rule of ours, which turns a gas's rigid motions into soft vibrations and is fitted to calculated ones, so their prefactors are only typical ones. On 919 calculated states, most of them outside that fit, it misses the free energy's thermal part by 12% on average (about 13-fold in a rate at 280 °C), and by far more with bulky ligands, so it's shifted to match a like calculated state where there is one. For a bulky precursor that is bonded or reacting on an insulator's layer, that shift instead comes from fits of ours to how tightly its structure is held, made on about 4,000 calculated states. With each face left out in turn, they miss those states' thermal part by 5% on average (about threefold in a rate at 250 °C). They're less sure in the most crowded states, and at a top that is no saddle. On a conductor's layer the same fits are used, and are less sure, since they were made on insulators. They're corrected there by half of their mean miss on the clean face, for that precursor or else for others. Every site is taken to cover 0.2 nm², to match the calculated one, to ignore its neighbours and to trap each molecule that strikes it while it's empty. Desorption follows from that by detailed balance. “At once” marks a constant over kT/h, about 10¹³ s⁻¹, where this theory fails and no spread is given. A reaction's rate is how fast an unreacted site is converted for good, if that were its only reaction. A product can fall back until its by-product leaves, or until a further step uses it up, which is assumed to take a second. Only the time that a site spends unreacted is counted, so a rate can exceed that step's. An H atom that splits off an arriving molecule on a metal is assumed not to return. The rate includes the wait for a molecule, so it can't exceed the collisions, and methods that all reach that limit may still differ on the barrier. Tunnelling, other conformers and a weakly bound molecule's free gliding are left out, so the spread isn't the whole error. These are single steps on an ideal face, and not rates of growth."}, "known_errors": ["This method's transition states missed our check against measurements: r²SCAN+rVV10 put 18 of 19, mostly of small molecules on silicon and metals, lower against the gas than experiments do, and was off by 0.38 eV on average (76% of their mean size, or 3.7 decades in a rate at 250 °C), and rev-vdW-DF2 by 0.30 eV (59%). A second check judged r²SCAN+rVV10's mean errors by pass marks that we fixed beforehand. Its measurements are mostly of small molecules, and its desorptions mostly of weakly bound ones, near 200 K. The 55 free-energy barriers to desorption from metals were 22% off, mostly too high, which passes, but is no better than guessing one value for all (rev-vdW-DF2 was 30% off, mostly too low, and misses). Without Au and Ag r²SCAN+rVV10's error is 32%, which would miss. The 31 on bare oxides and graphite were 18% off, which passes (rev-vdW-DF2 was 29% off, and misses). The 20 prefactors of desorption were 1.5 decades off, mostly too high, which only just passes, but is no better than guessing one value for all. The 16 free-energy barriers to a first reaction on metals were 26% off, mostly too low, which misses (rev-vdW-DF2 was 26% off, mostly too low, and misses). The 14 free-energy barriers to a layer's decomposition on metals were 51% off, mostly too high, which misses, and is no better than guessing one value for all (rev-vdW-DF2 was 50% off, and misses). The worst was four times too high, in a perfect layer that left its fragments no free site, and 3 more layers gave no value. The 10 chances that a precursor reacts at a collision were 4.2 decades off, too high in 8, which misses, and is no better than guessing one value for all (rev-vdW-DF2 was 4.0 decades off, too high in 8, and misses). About half of those references are our estimates from the dose that saturates a face, whereas the calculation is for its best site. The 12 chances that H₂ or CH₄ reacts at a collision with a metal were 1.6 decades off, too high in 12, which passes (rev-vdW-DF2 was 1.0 decades off, too high in 10, and passes). The 43 full layers' densities were 27% off, which misses. On metals the outcome was right for 42 of 43 molecules that react on heating, and 18 of 27 that leave whole, which misses. Another 5 of its slowest cases hadn't ended. No rate was checked for a precursor of Mo, Ru or Hf, on a native oxide, or for any precursor on a layer.", "The layer is one packing in a small periodic cell, on an ideal slab, and a missing molecule repeats in every cell. A real layer has a range of gaps, and boundaries and dirt, and can spread aside to make room. A co-reactant can also change it, as by hydrolysing a silane's remaining ligands. So these numbers don't say whether a real film grows. No barrier in a layer has been checked against a measurement.", "Forty cases on layers were searched again, from another seed and with twice the effort. In r²SCAN+rVV10, 76 bound states moved by 0.06 eV on average (5% of the binding), and three were lower by 0.2 to 0.9 eV. 126 reactions' tops moved by 0.15 eV (13% of their mean distance from the gas's level): 12 were lower by 0.2 to 1.3 eV, and 14 higher by 0.2 to 1.0. So the fastest rate at 250 °C moved over a hundredfold on 17 of 75 faces. Both searches share their potentials and their rules for sites, and can miss the same path.", "Outside the rates, energies are electronic ones, extrapolated to no smearing, with no zero-point, thermal or entropy terms and no spin–orbit coupling. They hold for this slab and coverage, and the slab's size wasn't varied for this case.", "These are calculated steps on ideal slabs, and no forecast of whether or where a film grows, even where the methods agree. A rule that we built on such steps called 22 of 50 published cases of selective deposition rightly (44%), where always saying “no selectivity” gets 25."], "on_the_full_layer": {"the_layer_alone": {"room_above_the_roomiest_site_Å": 1.1, "work_function_eV": 2.82, "dipole_e_Å": 1.8}, "binding": {"value": {"quantity": "adsorption energy of the whole precursor, which is negative where it binds", "eV": {"r²SCAN+rVV10": -0.4, "optB88-vdW": -0.48, "rev-vdW-DF2": -0.31}, "agreement": "The slab's 3 methods with dispersion agree on the sign, and span 0.17 eV, or 42% of r²SCAN+rVV10's value."}, "held_by": "no bond or hydrogen bond, going by distances", "shortest_distances_Å": {"its C to an inhibitor's H": 2.84}, "height_of_its_Ru_above_the_undisturbed_layer's_highest_heavy_atom_Å": 4.0, "bader_charge_of_the_bound_molecule_e": -0.01}, "reactions": [{"sort": "scission of one of its C–H bonds", "equation": "Ru(tmm)(CO)₃ → C₇H₅O₃Ru* + H*, by C–H scission"}, {"sort": "scission of its Ru–CO bond", "equation": "Ru(tmm)(CO)₃ → Ru(tmm)(CO)₂* + CO*"}, {"sort": "an attack at a lone pair of the inhibitor's O", "equation": "[C₂H₃O₂]* + Ru(tmm)(CO)₃ → [C₂H₃O₂]Ru(tmm)(CO)₂* + CO", "outcome": "DFT converged a saddle. On the way in between the inhibitors, the potential found no hump that lay above both its own top of the reaction and a level 1.1 eV under the gas.", "doubts": ["Some of these results are doubtful; see the notes after them."], "values": [{"quantity": "energy of the saddle, from the layer and the gas apart", "eV": {"r²SCAN+rVV10": 1.44, "optB88-vdW": 1.24, "rev-vdW-DF2": 1.53}, "agreement": "The slab's 3 methods with dispersion agree on the sign, and span 0.29 eV, or 20% of r²SCAN+rVV10's value."}, {"quantity": "barrier, from the bound precursor to the saddle", "eV": {"r²SCAN+rVV10": 1.84, "optB88-vdW": 1.72, "rev-vdW-DF2": 1.83}, "agreement": "The slab's 3 methods with dispersion span 0.12 eV, or 7% of r²SCAN+rVV10's value."}, {"quantity": "reaction energy with all the products on the surface, from the layer and the gas apart", "eV": {"r²SCAN+rVV10": 0.74, "optB88-vdW": 0.57, "rev-vdW-DF2": 0.86}, "agreement": "The slab's 3 methods with dispersion agree on the sign, and span 0.29 eV, or 39% of r²SCAN+rVV10's value."}, {"quantity": "reaction energy with its last product in the gas, from the layer and the gas apart", "eV": {"r²SCAN+rVV10": 0.87, "optB88-vdW": 0.76, "rev-vdW-DF2": 0.99}, "agreement": "The slab's 3 methods with dispersion agree on the sign, and span 0.23 eV, or 26% of r²SCAN+rVV10's value."}], "states": [{"state": "the reaction's top", "energy_eV": 1.44, "lengths_Å": {"Ru162–O150": 3.05, "Ru162–C173": 2.87}, "height_of_its_Ru_above_the_undisturbed_layer's_highest_heavy_atom_Å": 3.1, "bonded_neighbours_Å": {"O150": "C149 1.24", "Ru162": "C177 1.87, C175 1.89, C164 2.08, C166 2.13, C165 2.26, C163 2.31", "C173": "O174 1.14"}, "bader_charges_e": {"O150": -1.24, "Ru162": 0.87, "C173": 1.14}, "work_function_eV": 3.13, "dipole_e_Å": 1.55}, {"state": "the products on the surface", "energy_eV": 0.74, "lengths_Å": {"Ru162–O150": 2.31, "Ru162–C173": 5.6}, "height_of_its_Ru_above_the_undisturbed_layer's_highest_heavy_atom_Å": 2.4, "bonded_neighbours_Å": {"O150": "C149 1.26, Ru162 2.31", "Ru162": "C175 1.87, C177 1.87, C164 2.07, C166 2.16, C163 2.26, C165 2.28, O150 2.31", "C173": "O174 1.13"}, "bader_charges_e": {"O150": -1.23, "Ru162": 0.93, "C173": 1.2}, "work_function_eV": 3.5, "dipole_e_Å": 1.25}, {"state": "the surface without what leaves", "energy_eV": 0.87, "lengths_Å": {"Ru162–O150": 2.31}, "height_of_its_Ru_above_the_undisturbed_layer's_highest_heavy_atom_Å": 2.4, "bonded_neighbours_Å": {"O150": "C149 1.26, Ru162 2.31", "Ru162": "C175 1.87, C177 1.87, C164 2.07, C166 2.16, C163 2.26, C165 2.28, O150 2.31"}, "bader_charges_e": {"O150": -1.23, "Ru162": 0.93}, "work_function_eV": 3.53, "dipole_e_Å": 1.23}], "positions_Å": {"the reaction's top": "C149 4.86 5.11 16.11; O150 5.78 5.45 16.86; Ru162 5.58 5.54 19.91; C163 6.24 3.59 20.94; C164 4.90 4.02 21.15; C165 4.00 3.93 20.05; C166 4.81 5.27 21.87; H167 6.97 3.74 21.73; H168 6.42 2.77 20.25; H169 2.99 4.31 20.16; H170 4.13 3.13 19.33; H171 3.83 5.71 22.02; H172 5.53 5.46 22.66; C173 8.13 4.51 19.10; O174 9.08 4.48 19.73; C175 6.97 6.73 20.39; O176 7.75 7.48 20.79; C177 4.42 6.97 19.56; O178 3.67 7.84 19.59"}, "notes_on_the_results": {"doubts": ["Its saddle wasn't followed down to the reactants and the products."]}}], "not_searched": ["The clean face's reaction Ru(tmm)(CO)₃ → Ru(CO)₃* + tmm* wasn't searched here."], "rates": {"celsius": [150, 250, 350], "gas_pressure_Pa": 10, "log10_collisions_with_a_site_per_second": [4.2, 4.2, 4.1], "the_whole_molecule": {"vibrations": "estimated", "entropy_of_adsorption_J_per_mol_K_at_250_C_and_1_bar": -184, "desorption": {"log10_rate_constant_per_second": {"r²SCAN+rVV10": ["at once", "at once", "at once"], "rev-vdW-DF2": ["at once", "at once", "at once"], "optB88-vdW": ["at once", "at once", "at once"]}}, "log10_share_of_sites_taken_if_it_did_not_react": {"r²SCAN+rVV10": [-9.9, -10.7, -11.1], "rev-vdW-DF2": [-11.0, -11.5, -11.8], "optB88-vdW": [-9.0, -9.9, -10.5], "spread": [2.0, 1.6, 1.3]}}, "reactions": [{"equation": "Ru(tmm)(CO)₃ → C₇H₅O₃Ru* + H*, by C–H scission"}, {"equation": "Ru(tmm)(CO)₃ → Ru(tmm)(CO)₂* + CO*"}, {"equation": "[C₂H₃O₂]* + Ru(tmm)(CO)₃ → [C₂H₃O₂]Ru(tmm)(CO)₂* + CO, where the inhibitor's group is in square brackets", "vibrations": "estimated", "over_its_transition_state_from_the_bound_molecule": {"log10_prefactor_per_second_at_250_C": 12.5, "arrhenius_activation_energy_eV_at_250_C": {"r²SCAN+rVV10": 1.7, "rev-vdW-DF2": 1.69, "optB88-vdW": 1.58}, "log10_rate_constant_per_second": {"r²SCAN+rVV10": [-7.6, -3.8, -1.2], "rev-vdW-DF2": [-7.6, -3.7, -1.1], "optB88-vdW": [-6.2, -2.6, -0.2], "spread": [1.4, 1.2, 1.0]}}, "log10_reverse_rate_constant_per_second": {"r²SCAN+rVV10": [4.2, 5.7, 6.8], "rev-vdW-DF2": [4.6, 6.1, 7.1], "optB88-vdW": [4.6, 6.0, 7.1], "spread": [0.4, 0.4, 0.3]}, "desorption_of_its_by_product": "at once", "log10_chance_that_a_colliding_molecule_reacts_before_it_leaves": {"r²SCAN+rVV10": [-21.8, -18.6, -16.4], "rev-vdW-DF2": [-22.8, -19.4, -17.1], "optB88-vdW": [-19.4, -16.7, -14.8], "spread": [3.4, 2.7, 2.3]}, "log10_rate_per_site_per_second_if_it_were_the_only_reaction": {"r²SCAN+rVV10": [-17.6, -14.5, -12.3], "rev-vdW-DF2": [-18.6, -15.2, -12.9], "optB88-vdW": [-15.2, -12.5, -10.6], "spread": [3.4, 2.7, 2.3]}}]}}, "on_the_layer_with_one_molecule_missing": {"the_layer_alone": {"room_above_the_roomiest_site_Å": 2.4, "work_function_eV": 2.43, "dipole_e_Å": 2.13}, "binding": {"value": {"quantity": "adsorption energy of the whole precursor, which is negative where it binds", "eV": {"r²SCAN+rVV10": -0.34, "optB88-vdW": -0.41, "rev-vdW-DF2": -0.26}, "agreement": "The slab's 3 methods with dispersion agree on the sign, and span 0.15 eV, or 44% of r²SCAN+rVV10's value."}, "held_by": "no bond or hydrogen bond, going by distances", "shortest_distances_Å": {"its O to an inhibitor's H": 2.67}, "height_of_its_Ru_above_the_undisturbed_layer's_highest_heavy_atom_Å": 4.1, "bader_charge_of_the_bound_molecule_e": -0.01}, "reactions": [{"sort": "scission of one of its C–H bonds", "equation": "Ru(tmm)(CO)₃ → C₇H₅O₃Ru* + H*, by C–H scission", "outcome": "DFT converged a saddle, which in the learned potential leads from the whole precursor to the products. On the way in between the inhibitors, the potential found no hump that lay above both its own top of the reaction and a level 1.1 eV under the gas.", "values": [{"quantity": "energy of the saddle, from the layer and the gas apart", "eV": {"r²SCAN+rVV10": 2.72, "optB88-vdW": 2.85, "rev-vdW-DF2": 2.99}, "agreement": "The slab's 3 methods with dispersion agree on the sign, and span 0.27 eV, or 10% of r²SCAN+rVV10's value."}, {"quantity": "barrier, from the bound precursor to the saddle", "eV": {"r²SCAN+rVV10": 3.06, "optB88-vdW": 3.27, "rev-vdW-DF2": 3.25}, "agreement": "The slab's 3 methods with dispersion span 0.21 eV, or 7% of r²SCAN+rVV10's value."}, {"quantity": "that top less the same reaction's on the clean face, each from its own reactants apart, in its own cell and at its own best site, which needn't be the same one", "eV": {"r²SCAN+rVV10": 8.5, "optB88-vdW": 7.44, "rev-vdW-DF2": 7.99}, "agreement": "The slab's 3 methods with dispersion agree on the sign, and span 1.06 eV, or 12% of r²SCAN+rVV10's value."}, {"quantity": "reaction energy with all the products on the surface, from the layer and the gas apart", "eV": {"r²SCAN+rVV10": 2.46, "optB88-vdW": 2.69, "rev-vdW-DF2": 2.81}, "agreement": "The slab's 3 methods with dispersion agree on the sign, and span 0.35 eV, or 14% of r²SCAN+rVV10's value."}], "states": [{"state": "the reaction's top", "energy_eV": 2.72, "lengths_Å": {"C158–H163": 1.69, "H163–W83": 2.22, "C158–W79": 2.16}, "height_of_its_Ru_above_the_undisturbed_layer's_highest_heavy_atom_Å": 1.6, "bonded_neighbours_Å": {"W79": "H163 1.81, C158 2.16, 10 W at 2.73 to 3.24", "W83": "O136 2.11, 10 W at 2.73 to 3.25", "C158": "H162 1.09, C157 1.41, W79 2.16", "H163": "W79 1.81"}, "bader_charges_e": {"W79": 0.46, "W83": 0.42, "C158": -0.35, "H163": -0.23}, "work_function_eV": 3.8, "dipole_e_Å": 1.01}, {"state": "the products on the surface", "energy_eV": 2.46, "lengths_Å": {"C158–H163": 2.92, "H163–W83": 1.92, "C158–W79": 2.0}, "height_of_its_Ru_above_the_undisturbed_layer's_highest_heavy_atom_Å": 1.7, "bonded_neighbours_Å": {"W79": "H162 1.92, C158 2.00, 10 W at 2.75 to 3.21", "W83": "H163 1.92, O136 2.14, 10 W at 2.72 to 3.30", "C158": "H162 1.18, C157 1.35, W79 2.00", "H163": "W80 1.85, W84 1.88, W83 1.92"}, "bader_charges_e": {"W79": 0.42, "W83": 0.5, "C158": -0.47, "H163": -0.44}, "work_function_eV": 3.1, "dipole_e_Å": 1.58}]}, {"sort": "scission of its Ru–CO bond", "equation": "Ru(tmm)(CO)₃ → Ru(tmm)(CO)₂* + CO*", "outcome": "DFT converged a saddle.", "doubts": ["Some of these results are doubtful; see the notes after them."], "values": [{"quantity": "energy of the saddle, from the layer and the gas apart", "eV": {"r²SCAN+rVV10": 2.0, "optB88-vdW": 1.92, "rev-vdW-DF2": 2.19}, "agreement": "The slab's 3 methods with dispersion agree on the sign, and span 0.27 eV, or 14% of r²SCAN+rVV10's value."}, {"quantity": "barrier, from the bound precursor to the saddle", "eV": {"r²SCAN+rVV10": 2.34, "optB88-vdW": 2.33, "rev-vdW-DF2": 2.44}, "agreement": "The slab's 3 methods with dispersion span 0.11 eV, or 5% of r²SCAN+rVV10's value."}, {"quantity": "that top less the same reaction's on the clean face, each from its own reactants apart, in its own cell and at its own best site, which needn't be the same one", "eV": {"r²SCAN+rVV10": 7.73, "optB88-vdW": 6.47, "rev-vdW-DF2": 7.11}, "agreement": "The slab's 3 methods with dispersion agree on the sign, and span 1.26 eV, or 16% of r²SCAN+rVV10's value."}, {"quantity": "reaction energy with all the products on the surface, from the layer and the gas apart", "eV": {"r²SCAN+rVV10": -0.33, "optB88-vdW": -0.23, "rev-vdW-DF2": -0.03}, "agreement": "The slab's 3 methods with dispersion agree on the sign, and span 0.30 eV, or 91% of r²SCAN+rVV10's value."}], "states": [{"state": "the reaction's top", "energy_eV": 2.0, "lengths_Å": {"Ru155–C168": 4.14, "C168–W64": 2.75}, "height_of_its_Ru_above_the_undisturbed_layer's_highest_heavy_atom_Å": 2.6, "bonded_neighbours_Å": {"W64": "O169 2.50, 10 W at 2.69 to 3.21", "Ru155": "C170 1.87, C166 1.88, C157 2.07, C158 2.15, C159 2.26, C156 2.27", "C168": "O169 1.15"}, "bader_charges_e": {"W64": 0.1, "Ru155": 0.75, "C168": 1.1}, "work_function_eV": 3.42, "dipole_e_Å": 1.32}, {"state": "the products on the surface", "energy_eV": -0.33, "lengths_Å": {"Ru155–C168": 6.66, "C168–W64": 2.0}, "height_of_its_Ru_above_the_undisturbed_layer's_highest_heavy_atom_Å": 2.6, "bonded_neighbours_Å": {"W64": "C168 2.00, 10 W at 2.70 to 3.19", "Ru155": "C170 1.88, C166 1.88, C157 2.07, C158 2.14, C159 2.26, C156 2.26", "C168": "O169 1.16, W64 2.00"}, "bader_charges_e": {"W64": 0.29, "Ru155": 0.81, "C168": 0.8}, "work_function_eV": 2.93, "dipole_e_Å": 1.72}], "positions_Å": {"the reaction's top": "W64 2.34 3.82 12.66; Ru155 1.99 4.19 19.46; C156 1.29 6.27 20.02; C157 0.63 5.18 20.66; C158 1.49 4.42 21.53; C159 -0.23 4.37 19.86; H160 0.77 6.80 19.23; H161 2.01 6.85 20.59; H162 1.10 3.52 21.99; H163 2.24 4.95 22.11; H164 -0.67 3.49 20.30; H165 -0.79 4.83 19.05; C166 3.84 4.46 19.56; O167 4.97 4.63 19.74; C168 1.80 4.22 15.32; O169 2.70 3.53 15.11; C170 2.08 2.32 19.44; O171 2.09 1.17 19.57"}, "notes_on_the_results": {"doubts": ["Its saddle wasn't followed down to the reactants and the products.", "The search moved inhibitors by up to 2.6 Å across the face, and the energies include that. No barrier to those moves was calculated, so the layer may block more than this shows."]}}, {"sort": "an attack at a lone pair of the inhibitor's O", "equation": "[C₂H₃O₂]* + Ru(tmm)(CO)₃ → [C₂H₃O₂]Ru(tmm)(CO)₂* + CO", "outcome": "DFT converged a saddle. On the way in between the inhibitors, the potential found no hump that lay above both its own top of the reaction and a level 1.1 eV under the gas.", "doubts": ["Some of these results are doubtful; see the notes after them."], "values": [{"quantity": "energy of the saddle, from the layer and the gas apart", "eV": {"r²SCAN+rVV10": 2.13, "optB88-vdW": 1.92, "rev-vdW-DF2": 2.2}, "agreement": "The slab's 3 methods with dispersion agree on the sign, and span 0.28 eV, or 13% of r²SCAN+rVV10's value."}, {"quantity": "barrier, from the bound precursor to the saddle", "eV": {"r²SCAN+rVV10": 2.47, "optB88-vdW": 2.33, "rev-vdW-DF2": 2.45}, "agreement": "The slab's 3 methods with dispersion span 0.14 eV, or 6% of r²SCAN+rVV10's value."}, {"quantity": "reaction energy with all the products on the surface, from the layer and the gas apart", "eV": {"r²SCAN+rVV10": 1.47, "optB88-vdW": 1.24, "rev-vdW-DF2": 1.54}, "agreement": "The slab's 3 methods with dispersion agree on the sign, and span 0.30 eV, or 20% of r²SCAN+rVV10's value."}, {"quantity": "reaction energy with its last product in the gas, from the layer and the gas apart", "eV": {"r²SCAN+rVV10": 1.6, "optB88-vdW": 1.42, "rev-vdW-DF2": 1.66}, "agreement": "The slab's 3 methods with dispersion agree on the sign, and span 0.24 eV, or 15% of r²SCAN+rVV10's value."}], "states": [{"state": "the reaction's top", "energy_eV": 2.13, "lengths_Å": {"Ru155–O129": 2.71, "Ru155–C166": 2.63}, "height_of_its_Ru_above_the_undisturbed_layer's_highest_heavy_atom_Å": 2.7, "bonded_neighbours_Å": {"O129": "C128 1.24", "Ru155": "C168 1.86, C170 1.88, C157 2.08, C159 2.14, C156 2.26, C158 2.33", "C166": "O167 1.14"}, "bader_charges_e": {"O129": -1.24, "Ru155": 0.91, "C166": 1.12}, "work_function_eV": 3.31, "dipole_e_Å": 1.41}, {"state": "the products on the surface", "energy_eV": 1.47, "lengths_Å": {"Ru155–O129": 2.24, "Ru155–C166": 6.02}, "height_of_its_Ru_above_the_undisturbed_layer's_highest_heavy_atom_Å": 2.2, "bonded_neighbours_Å": {"O129": "C128 1.26, Ru155 2.24", "Ru155": "C168 1.87, C170 1.88, C157 2.07, C159 2.16, C156 2.26, C158 2.27, O129 2.24", "C166": "O167 1.13"}, "bader_charges_e": {"O129": -1.24, "Ru155": 0.95, "C166": 1.21}, "work_function_eV": 3.59, "dipole_e_Å": 1.18}, {"state": "the surface without what leaves", "energy_eV": 1.6, "lengths_Å": {"Ru155–O129": 2.24}, "height_of_its_Ru_above_the_undisturbed_layer's_highest_heavy_atom_Å": 2.2, "bonded_neighbours_Å": {"O129": "C128 1.26, Ru155 2.24", "Ru155": "C168 1.87, C170 1.88, C157 2.06, C159 2.16, C156 2.26, C158 2.26, O129 2.24"}, "bader_charges_e": {"O129": -1.24, "Ru155": 0.95}, "work_function_eV": 3.63, "dipole_e_Å": 1.15}], "notes_on_the_results": {"doubts": ["Its saddle wasn't followed down to the reactants and the products."]}}], "not_searched": ["The clean face's reaction Ru(tmm)(CO)₃ → Ru(CO)₃* + tmm* wasn't searched here."], "rates": {"celsius": [150, 250, 350], "gas_pressure_Pa": 10, "log10_collisions_with_a_site_per_second": [4.2, 4.2, 4.1], "the_whole_molecule": {"vibrations": "estimated", "entropy_of_adsorption_J_per_mol_K_at_250_C_and_1_bar": -184, "desorption": {"log10_rate_constant_per_second": {"r²SCAN+rVV10": ["at once", "at once", "at once"], "rev-vdW-DF2": ["at once", "at once", "at once"], "optB88-vdW": ["at once", "at once", "at once"]}}, "log10_share_of_sites_taken_if_it_did_not_react": {"r²SCAN+rVV10": [-10.6, -11.2, -11.6], "rev-vdW-DF2": [-11.6, -12.0, -12.2], "optB88-vdW": [-9.7, -10.5, -11.0], "spread": [1.9, 1.5, 1.2]}}, "reactions": [{"equation": "Ru(tmm)(CO)₃ → C₇H₅O₃Ru* + H*, by C–H scission", "note": "By r²SCAN+rVV10 at 150 °C its H could return within a second, so its rate holds only if that H is carried off.", "vibrations": "estimated", "over_its_transition_state_from_the_bound_molecule": {"log10_prefactor_per_second_at_250_C": 10.9, "log10_rate_constant_per_second": {"r²SCAN+rVV10": [-22.7, -16.3, -11.9], "rev-vdW-DF2": [-24.9, -18.1, -13.4], "optB88-vdW": [-25.1, -18.3, -13.6], "spread": [2.4, 2.0, 1.7]}}, "log10_rate_per_site_per_second_if_it_were_the_only_reaction": {"r²SCAN+rVV10": [-33.3, -27.5, -23.5], "rev-vdW-DF2": [-36.5, -30.1, -25.7], "optB88-vdW": [-34.9, -28.7, -24.6], "spread": [3.2, 2.6, 2.2]}}, {"equation": "Ru(tmm)(CO)₃ → Ru(tmm)(CO)₂* + CO*", "vibrations": "estimated", "over_its_transition_state_from_the_bound_molecule": {"log10_prefactor_per_second_at_250_C": 12.7, "arrhenius_activation_energy_eV_at_250_C": {"r²SCAN+rVV10": 2.19, "rev-vdW-DF2": 2.3, "optB88-vdW": 2.18}, "log10_rate_constant_per_second": {"r²SCAN+rVV10": [-13.4, -8.4, -5.0], "rev-vdW-DF2": [-14.7, -9.4, -5.9], "optB88-vdW": [-13.3, -8.3, -5.0], "spread": [1.4, 1.1, 0.9]}}, "log10_reverse_rate_constant_per_second": {"r²SCAN+rVV10": [-15.0, -9.7, -6.1], "rev-vdW-DF2": [-13.7, -8.7, -5.3], "optB88-vdW": [-12.8, -8.0, -4.7], "spread": [2.2, 1.7, 1.4]}, "log10_chance_that_a_colliding_molecule_reacts_before_it_leaves": {"r²SCAN+rVV10": [-28.2, -23.8, -20.7], "rev-vdW-DF2": [-30.5, -25.6, -22.3], "optB88-vdW": [-27.3, -23.0, -20.1], "spread": [3.2, 2.6, 2.2]}, "log10_rate_per_site_per_second_if_it_were_the_only_reaction": {"r²SCAN+rVV10": [-24.0, -19.6, -16.6], "rev-vdW-DF2": [-26.3, -21.4, -18.1], "optB88-vdW": [-23.0, -18.8, -15.9], "spread": [3.3, 2.6, 2.2]}}, {"equation": "[C₂H₃O₂]* + Ru(tmm)(CO)₃ → [C₂H₃O₂]Ru(tmm)(CO)₂* + CO, where the inhibitor's group is in square brackets", "vibrations": "estimated", "over_its_transition_state_from_the_bound_molecule": {"log10_prefactor_per_second_at_250_C": 12.5, "log10_rate_constant_per_second": {"r²SCAN+rVV10": [-15.2, -9.9, -6.3], "rev-vdW-DF2": [-15.0, -9.8, -6.2], "optB88-vdW": [-13.5, -8.6, -5.2], "spread": [1.7, 1.3, 1.1]}}, "log10_rate_per_site_per_second_if_it_were_the_only_reaction": {"r²SCAN+rVV10": [-25.8, -21.1, -17.9], "rev-vdW-DF2": [-26.6, -21.8, -18.5], "optB88-vdW": [-23.3, -19.1, -16.2], "spread": [3.3, 2.7, 2.3]}}]}, "notes_on_the_results": {"doubts": ["The precursor reacts much more slowly here than on the full layer. That layer's easiest path was tried here too, less the missing molecule, and did worse than there. A real gap has full layer around it, so this doesn't show that it blocks better."]}}, "run_times": ["annealing of the layer with the learned potential PET-MAD and D3(BJ), 2 runs (154 to 161 atoms): 414 to 1,145 s each on 16 vCPUs (AMD EPYC).", "search for the precursor's poses on the layer with the learned potential PET-MAD and D3(BJ), 2 runs (171 to 178 atoms): 864 to 908 s each on 16 vCPUs (Intel Xeon).", "search for the precursor's reaction in the layer with the learned potential PET-MAD and D3(BJ), 6 runs (171 to 178 atoms): 1,685 to 3,631 s each on 16 vCPUs (Intel Xeon).", "r²SCAN+rVV10 relaxation of a molecule in the DFT code, with the learned potential PET-MAD choosing the steps, 2 runs (2 to 17 atoms): 14 to 42 s each on 8 vCPUs (AMD EPYC).", "r²SCAN+rVV10 single point of a molecule in the DFT code, with a search for lower electronic states, 2 runs (2 to 17 atoms): 18 to 45 s each on 8 vCPUs (AMD EPYC).", "r²SCAN+rVV10 relaxation, with the learned potential PET-MAD choosing the steps, 15 runs (154 to 178 atoms): 95 to 1,487 s each on 16 vCPUs (AMD EPYC, Intel Xeon).", "anneals by molecular dynamics, and relaxations with a learned potential, and not DFT, 8 runs (171 to 178 atoms): 160 to 200 s each on one shared H100.", "r²SCAN+rVV10 single point, with a search for lower electronic states, 19 runs (154 to 178 atoms): 1,257 to 4,516 s each on 16 vCPUs (AMD EPYC, Intel Xeon).", "r²SCAN+rVV10 held relaxation, with the learned potential PET-MAD choosing the steps, 2 runs (178 atoms): 823 to 1,772 s each on 16 vCPUs (Intel Xeon).", "r²SCAN+rVV10 search for a saddle in the DFT code, with the learned potential PET-MAD choosing the steps, 10 runs (171 to 178 atoms): 821 to 3,806 s each on 16 vCPUs (AMD EPYC, Intel Xeon).", "rev-vdW-DF2 single point, with a search for lower electronic states, 16 runs (154 to 178 atoms): 699 to 4,815 s each on 16 vCPUs (AMD EPYC, Intel Xeon).", "optB88-vdW single point, with a search for lower electronic states, 16 runs (154 to 178 atoms): 742 to 3,107 s each on 16 vCPUs (AMD EPYC, Intel Xeon).", "rev-vdW-DF2 single point of a molecule in the DFT code, with a search for lower electronic states, 2 runs (2 to 17 atoms): 12 to 36 s each on 8 vCPUs (AMD EPYC).", "optB88-vdW single point of a molecule in the DFT code, with a search for lower electronic states, 2 runs (2 to 17 atoms): 10 to 38 s each on 8 vCPUs (AMD EPYC)."]}